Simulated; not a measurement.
{"formula": "CuB2S4O16", "space_group": "P-1", "property": "band gap and magnetic moments under pressure", "method": {"name": "r²SCAN, from cells of slightly less and more volume with the shape and atoms relaxed, at 0 K", "program": "dft", "known_error": "In our tests of r²SCAN on nine mostly stiff crystals without moments, the gap's dE/d ln V was on average 1.0 eV from the measured one and its dE/dP 7 meV per GPa, though a soft crystal's error per GPa can be many times that, and those tests say nothing of a magnet's slopes."}, "notes": ["The remaining notes are on the crystal's structure and ground state.", "r²SCAN can choose the wrong magnetic order, or give one to a crystal that really has none."], "caution": "The crystal's structure or ground state is in some doubt; see the notes after the results.", "values": {"gap_slope_with_pressure_meV_per_GPa": -101, "gap_slope_with_log_volume_eV": 2.57, "least_direct_gap_slope_with_log_volume_eV": 2.58, "log_moment_slope_with_log_volume": null, "hydrostatic_bulk_modulus_GPa": 25.4}, "structure": {"cell": {"a": 5.305, "b": 7.218, "c": 7.93, "alpha": 73.13, "beta": 70.89, "gamma": 85.53}, "sites": [["Cu", "1a", 0, 0, 0], ["B", "2i", 0.0976, 0.2751, 0.4642], ["S", "2i", 0.092, 0.42, 0.7502], ["S", "2i", 0.2818, 0.9918, 0.2947], ["O", "2i", 0.091, 0.072, 0.1966], ["O", "2i", 0.0826, 0.7351, 0.1049], ["O", "2i", 0.1062, 0.4221, 0.2917], ["O", "2i", 0.1802, 0.7944, 0.4338], ["O", "2i", 0.2139, 0.3558, 0.5725], ["O", "2i", 0.2817, 0.1201, 0.4176], ["O", "2i", 0.3003, 0.4877, 0.7926], ["O", "2i", 0.4516, 0.0328, 0.8121]], "relaxed_in": "r²SCAN", "starting_structure": "a measured one from the Crystallography Open Database"}, "ground_state": {"method": "r²SCAN", "program": "dft", "energy_above_hull_meV_per_atom": 0, "band_gap_eV": 1.71, "magnetic_order": "ferromagnetic", "kind_of_order_is_decided_in_this_method": false}, "notes_on_the_results": {"notes": ["With 2% less and more volume (steps of 0.02 in ln V), and the shape and atoms relaxed, in the same magnetic order, the pressure changes by +0.56 and −0.46 GPa, which is a bulk modulus of 25.4 GPa. Each 1% of volume changes a by 0.53%, b by 0.24% and c by 0.32%, and the angles too.", "The r²SCAN gap changes by −52 meV when squeezed and by +51 meV when stretched, so dE/d ln V is 2.57 eV and dE/dP is −101.0 meV per GPa.", "The gap stays direct, so the least direct gap has nearly the same slope.", "The moments are too weak for a slope, at 0.047 μB per atom. From the squeezed cell to the stretched one, the integral of the spin density's size is 0.047, 0.047 and 0.048 μB per atom.", "The remaining notes are on the crystal's structure and ground state.", "The magnetic order is undecided, since the lowest states are too close to rank with confidence.", "Without a U, the gap in r²SCAN of a compound with moments on an open d shell can be several times too narrow."]}, "run_times": {"this_property": ["r²SCAN relaxation in a fixed cell, 11 runs (23 atoms, 144 k-points, spin-polarised): from 41 s (2 steps) to 95 s (7 steps) on 16 vCPUs (AMD EPYC), summing to 12 min.", "r²SCAN single point with band energies, 3 runs (23 atoms, 144 k-points, bands at 83 k-points, spin-polarised): 30 to 43 s each on 16 vCPUs (AMD EPYC), summing to 1.7 min.", "Together these used 3.6 vCPU-hours."]}}